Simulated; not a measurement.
{"material": "Pmmn Cu₃Sn(100) on Im-3m Ta(110)", "family": "joints between two conductors", "design": {"substrate": "Ta", "film": "Cu3Sn", "fit": 1}, "method": "One abrupt interface between two stoichiometric slabs in vacuum, at 0 K, with the film strained to the substrate. Indices are on the axes of each space group's standard setting. Each crystal was relaxed beforehand in r²SCAN+rVV10 in VASP. The learned potential PET-MAD ranked its faces and endings, and with D3 chose the arrangement, and but for magnetic metals and some other magnets set the film's thinning and inner displacements and each slab's far face, which DFT holds as they are. r²SCAN+rVV10 in our DFT code (PAW, 480 eV, dipole correction) relaxed up to 6 Å on each side of the interface, and the same atoms of each slab alone, for up to three pairs of endings. The values are those of the pair with the highest work of separation less the cost of its two cuts, which is the potential's less what the bare slabs gain in DFT.", "check_against_measurements": {"summary": "The works were compared with published values for 30 pairs. The 6 pairs of solid elements, whose values rest on estimated surface energies, were 0.27 J/m² off (root mean square), but the 24 of a metal on a carbide, nitride or boride, mostly measured as liquid drops and then raised by 28% (the median by which the solid metals' calculated surface energies exceed their liquids' measured surface tensions), were 1.3 J/m² too high on average, and their differences hardly beat predicting none (1.15 against 1.26 J/m²). The work functions of 41 faces, nearly all of elements, were 0.31 eV off, and 0.11 eV too low on average. Works between other compounds, and the distance, are unchecked. About a fifth of the library was added after this comparison: most of its magnets, ordered alloys and semimetals, every crystal of over 24 atoms, and those with Pr, Nd or a noble gas.", "properties": {"work of separation": {"bar": "missed, with an error in a change of 1.18 J/m², against a bar of 0.45 and 1.44 for predicting no change", "least_change_taken_as_resolved": "1.45 J/m²"}, "contact potential": {"bar": "missed, with an error in a change of 0.41 eV, against a bar of 0.30 and 0.82 for predicting no change", "least_change_taken_as_resolved": "0.45 eV"}}}, "warnings": ["Nothing tests how far the two crystals would react in time, or whether this interface could be grown. Other faces, endings or oxygen contents can give very different values."], "caution": "Some of these results are doubtful; see the notes after them.", "substrate": {"formula": "Ta", "space_group": "Im-3m", "lattice_lengths_A": [3.294, 3.294, 3.294], "face": "(110)", "cells_in_the_ending": 1, "outer_planes_before_relaxing": "Ta, Ta at 2.3 Å", "bare_work_function_eV": 4.97}, "film": {"formula": "Cu3Sn", "space_group": "Pmmn", "lattice_lengths_A": [4.282, 5.459, 4.757], "face": "(100)", "cells_in_the_ending": 1, "outer_planes_before_relaxing": "Cu₃Sn, Cu₃Sn at 2.1 Å", "on_the_relaxed_bare_face": "each element's outermost atom lies at a depth of 0.0 Å for Sn and 0.3 Å for Cu", "note": "The lattice lengths are the unstrained crystal's, and the bare levels the strained film's.", "bare_work_function_eV": 4.71}, "fit": "3 cells of Cu₃Sn(100) on 10 of Ta(110), with [01-1] along [3-31], in 76.7 Å² and 122 atoms; the film is strained by +0.0% and −1.5% in the plane and +0.9% along its normal", "values": {"work_of_separation_J_per_m2": 3.56, "shortest_distance_across_A": 2.58, "contact_potential_eV": -0.26}, "standard_errors": {}, "definitions": {"work_of_separation_J_per_m2": "The energy to part the interface into two relaxed slabs, with the film still strained.", "shortest_distance_across_A": "The shortest distance between an atom of the substrate and one of the film.", "contact_potential_eV": "The film's work function less the substrate's, on the bare faces that join."}, "search": ["the learned potential PET-MAD, with D3's dispersion, relaxed 32 placings, and has a work of separation of 3.74 J/m² for this one", "Cu₃Sn ends, before relaxing and in one cell of its face, in Cu₃Sn, Cu₃Sn at 2.1 Å"], "other_endings": [], "bonding": "shortest distance across 2.58 Å (Cu–Ta, the film's atom first); contacts within 1.17 times their covalent radii and 0.7 Å of both atoms' shortest: Cu–Ta 31.3 per nm² at 2.58–3.22 Å, Sn–Ta 14.3 per nm² at 2.80–3.31 Å", "structure": {"cell_A": [[-4.755, 5.379, 0.0], [-9.509, -5.379, 0.0], [0.0, 0.0, 35.84]], "symbols": "Ta Ta Ta Ta Ta Ta Ta Ta Ta Ta Ta Ta Ta Ta Ta Ta Ta Ta Ta Ta Ta Ta Ta Ta Ta Ta Ta Ta Ta Ta Ta Ta Ta Ta Ta Ta Ta Ta Ta Ta Ta Ta Ta Ta Ta Ta Ta Ta Ta Ta Cu Cu Cu Sn Cu Cu Cu Sn Cu Cu Cu Sn Cu Cu Cu Sn Cu Cu Cu Sn Cu Cu Cu Sn Cu Cu Cu Sn Cu Cu Cu Sn Cu Cu Cu Sn Cu Cu Cu Sn Cu Cu Cu Sn Cu Cu Cu Sn Cu Cu Cu Sn Cu Cu Cu Sn Cu Cu Cu Sn Cu Cu Cu Sn Cu Cu Cu Sn Cu Cu Cu Sn", "substrate_atoms": 50, "positions_from_the_learned_potential_A": [[-10.46, -2.69, 6.65], [-9.51, -1.35, 8.86], [-10.46, -2.69, 11.22], [-9.49, -1.34, 13.59], [-10.41, -2.68, 15.87], [-11.41, -0.0, 6.65], [-10.46, 1.34, 8.86], [-11.41, 0.0, 11.22], [-10.46, 1.34, 13.58], [-11.4, -0.03, 15.87], [-7.61, -2.69, 6.65], [-6.66, -1.35, 8.86], [-7.61, -2.69, 11.22], [-6.64, -1.35, 13.59], [-7.64, -2.74, 15.84], [-8.56, -0.0, 6.65], [-7.61, 1.34, 8.86], [-8.56, 0.0, 11.22], [-7.62, 1.32, 13.56], [-8.47, 0.06, 15.88], [-9.51, 2.69, 6.65], [-3.8, -1.35, 8.86], [-4.75, -2.69, 11.22], [-3.81, -1.35, 13.57], [-4.85, -2.69, 15.88], [-5.7, -0.0, 6.65], [-4.75, 1.34, 8.86], [-5.71, 0.0, 11.22], [-4.74, 1.36, 13.56], [-5.59, 0.03, 15.86], [-6.66, 2.69, 6.65], [-5.71, 4.03, 8.86], [-6.66, 2.69, 11.22], [-5.72, 4.03, 13.55], [-6.75, 2.63, 15.81], [-2.85, -0.0, 6.65], [-1.9, 1.34, 8.86], [-2.85, 0.0, 11.22], [-1.9, 1.35, 13.57], [-2.82, 0.01, 15.83], [-3.8, 2.69, 6.65], [-12.36, -1.35, 8.86], [-3.8, 2.69, 11.22], [-12.36, -1.35, 13.59], [-3.8, 2.69, 15.89], [-4.75, 5.38, 6.65], [-8.56, -4.04, 8.86], [-9.51, -5.38, 11.22], [-8.55, -4.04, 13.55], [-0.03, -0.0, 15.8], [-4.85, 3.82, 28.86], [-12.15, -0.18, 28.86], [-7.4, -2.94, 28.85], [-9.76, -4.25, 29.19], [-11.39, 1.13, 26.77], [-13.67, -0.17, 26.79], [-8.91, -2.96, 26.79], [-11.29, -1.56, 26.77], [-4.81, 3.82, 24.65], [-12.16, -0.2, 24.64], [-7.4, -2.92, 24.63], [-9.77, -4.25, 24.6], [-11.46, 1.15, 22.49], [-13.62, -0.23, 22.52], [-8.86, -2.87, 22.5], [-11.28, -1.58, 22.52], [-4.68, 3.82, 20.43], [-12.08, -0.16, 20.37], [-7.36, -2.85, 20.3], [-9.73, -4.25, 20.4], [-11.12, 1.39, 18.08], [-13.31, 0.27, 18.16], [-8.91, -2.8, 18.24], [-11.78, -1.74, 18.27], [-4.85, -1.56, 28.86], [-2.64, -0.18, 28.86], [-2.64, 2.44, 28.85], [-5.01, 1.13, 29.19], [-1.88, 1.13, 26.77], [-4.16, -0.17, 26.79], [-4.16, 2.42, 26.79], [-6.53, 3.82, 26.77], [-4.81, -1.56, 24.65], [-2.65, -0.2, 24.64], [-2.65, 2.46, 24.63], [-5.01, 1.13, 24.6], [-1.96, 1.08, 22.49], [-4.11, -0.27, 22.48], [-4.12, 2.47, 22.52], [-6.51, 3.81, 22.44], [-4.86, -1.6, 20.29], [-2.67, -0.23, 20.11], [-2.65, 2.31, 20.42], [-5.04, 1.11, 20.44], [-1.52, 1.12, 18.0], [-3.82, -1.21, 17.99], [-3.91, 1.26, 18.1], [-5.89, 3.88, 18.15], [-9.61, -1.56, 28.86], [-7.4, -0.18, 28.86], [-7.4, 2.44, 28.85], [-9.76, 1.13, 29.19], [-6.63, 1.13, 26.77], [-8.91, -0.17, 26.79], [-8.91, 2.42, 26.79], [-6.53, -1.56, 26.77], [-9.57, -1.56, 24.65], [-7.4, -0.2, 24.64], [-7.4, 2.46, 24.63], [-9.77, 1.13, 24.6], [-6.76, 1.15, 22.48], [-8.88, -0.23, 22.5], [-8.89, 2.51, 22.48], [-6.51, -1.53, 22.48], [-9.64, -1.58, 20.42], [-7.45, -0.13, 20.28], [-7.36, 2.58, 20.18], [-9.75, 1.12, 20.39], [-6.35, 1.23, 18.15], [-9.49, -0.51, 18.17], [-8.63, 1.76, 18.12], [-6.6, -1.38, 18.15]], "relaxed_positions_A": [[-10.46, -2.69, 6.65], [-9.51, -1.35, 8.86], [-10.46, -2.69, 11.22], [-9.49, -1.33, 13.56], [-10.42, -2.68, 15.84], [-11.41, -0.0, 6.65], [-10.46, 1.34, 8.86], [-11.41, 0.0, 11.22], [-10.47, 1.34, 13.53], [-11.42, -0.03, 15.85], [-7.61, -2.69, 6.65], [-6.66, -1.35, 8.86], [-7.61, -2.69, 11.22], [-6.64, -1.34, 13.52], [-7.63, -2.73, 15.81], [-8.56, -0.0, 6.65], [-7.61, 1.34, 8.86], [-8.56, 0.0, 11.22], [-7.62, 1.33, 13.53], [-8.46, 0.06, 15.88], [-9.51, 2.69, 6.65], [-3.8, -1.35, 8.86], [-4.75, -2.69, 11.22], [-3.82, -1.34, 13.53], [-4.84, -2.71, 15.86], [-5.7, -0.0, 6.65], [-4.75, 1.34, 8.86], [-5.71, 0.0, 11.22], [-4.75, 1.36, 13.54], [-5.59, 0.03, 15.84], [-6.66, 2.69, 6.65], [-5.71, 4.03, 8.86], [-6.66, 2.69, 11.22], [-5.73, 4.03, 13.52], [-6.79, 2.65, 15.81], [-2.85, -0.0, 6.65], [-1.9, 1.34, 8.86], [-2.85, 0.0, 11.22], [-1.9, 1.36, 13.52], [-2.82, 0.02, 15.81], [-3.8, 2.69, 6.65], [-12.36, -1.35, 8.86], [-3.8, 2.69, 11.22], [-12.37, -1.35, 13.56], [-3.83, 2.71, 15.88], [-4.75, 5.38, 6.65], [-8.56, -4.04, 8.86], [-9.51, -5.38, 11.22], [-8.56, -4.04, 13.51], [-0.04, 0.02, 15.79], [-4.86, 3.82, 28.95], [-12.16, -0.18, 28.94], [-7.4, -2.94, 28.94], [-9.77, -4.25, 29.28], [-11.39, 1.13, 26.86], [-13.67, -0.17, 26.87], [-8.92, -2.95, 26.87], [-11.29, -1.56, 26.86], [-4.82, 3.82, 24.74], [-12.16, -0.2, 24.72], [-7.41, -2.92, 24.72], [-9.78, -4.25, 24.69], [-11.47, 1.14, 22.54], [-13.62, -0.22, 22.58], [-8.85, -2.86, 22.57], [-11.26, -1.57, 22.58], [-4.69, 3.83, 20.47], [-12.07, -0.19, 20.39], [-7.36, -2.85, 20.32], [-9.72, -4.24, 20.43], [-11.15, 1.39, 18.08], [-13.31, 0.21, 18.18], [-8.89, -2.82, 18.2], [-11.75, -1.77, 18.27], [-4.86, -1.56, 28.95], [-2.65, -0.18, 28.94], [-2.65, 2.44, 28.94], [-5.02, 1.13, 29.28], [-1.88, 1.13, 26.86], [-4.16, -0.17, 26.87], [-4.16, 2.43, 26.87], [-6.54, 3.82, 26.86], [-4.82, -1.56, 24.74], [-2.65, -0.2, 24.72], [-2.66, 2.46, 24.72], [-5.02, 1.13, 24.69], [-1.94, 1.08, 22.55], [-4.1, -0.25, 22.54], [-4.1, 2.48, 22.58], [-6.5, 3.81, 22.51], [-4.87, -1.59, 20.34], [-2.66, -0.24, 20.17], [-2.63, 2.31, 20.44], [-5.03, 1.12, 20.45], [-1.5, 1.1, 18.0], [-3.83, -1.2, 18.0], [-3.89, 1.25, 18.09], [-5.91, 3.88, 18.16], [-9.61, -1.56, 28.95], [-7.4, -0.18, 28.94], [-7.4, 2.44, 28.94], [-9.77, 1.13, 29.28], [-6.64, 1.13, 26.86], [-8.92, -0.17, 26.87], [-8.92, 2.43, 26.87], [-6.54, -1.56, 26.86], [-9.57, -1.56, 24.74], [-7.41, -0.2, 24.72], [-7.41, 2.46, 24.72], [-9.78, 1.13, 24.69], [-6.74, 1.15, 22.53], [-8.87, -0.21, 22.56], [-8.89, 2.5, 22.54], [-6.5, -1.54, 22.54], [-9.61, -1.57, 20.45], [-7.43, -0.14, 20.31], [-7.37, 2.57, 20.21], [-9.76, 1.13, 20.4], [-6.34, 1.23, 18.13], [-9.5, -0.51, 18.17], [-8.63, 1.76, 18.11], [-6.59, -1.38, 18.15]], "largest_force_eV_per_A": 0.018}, "notes_on_the_results": {"warnings": ["The joined cell has rearranged, moving an atom of Cu in Cu₃Sn by 1.3 Å, and another search could end elsewhere."]}, "run_times": ["structure search with the learned potential PET-MAD and D3 (122 atoms): 211 s on 16 vCPUs (AMD EPYC).", "r²SCAN+rVV10 relaxation of a slab in our DFT code, 3 runs (50 to 122 atoms): 40 to 230 s each on 16 vCPUs (AMD EPYC).", "r²SCAN+rVV10 single point of a slab in our DFT code (122 atoms): 366 s on 60 vCPUs (Intel Xeon).", "r²SCAN+rVV10 single point of a slab in our DFT code, 2 runs (50 to 72 atoms): 78 to 183 s each on 16 vCPUs (AMD EPYC, Intel Xeon)."]}